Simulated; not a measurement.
{"formula": "DyCu4Au", "space_group": "F-43m", "property": "surface energy and work function", "of": {"face": "(1 0 0)", "terminations": ["half a plane of Cu, with Au at 0.89 Å beneath it as cut", "half a plane of Cu, with Dy at 0.88 Å beneath it as cut"]}, "method": {"name": "r²SCAN on a slab", "program": "our DFT code", "known_error": "In our r²SCAN tests, work functions were 0.2 eV too low on average and up to 0.7 (37 faces of 16 crystals), and five elements' mean surface energies within 21% of measurement; compounds' are untested."}, "notes": ["The surface stress is rough: in our test on one face of a metal, it went from 0.8 to 1.9 N/m with the mesh and the thickness.", "The cut leaves half of one plane on each side, and a face that ends in a whole plane can have very different values.", "The cut breaks 20.1 Cu–Au (2.92 Å), 20.1 Dy–Cu (2.92 Å), 16.1 Cu–Cu (2.47 to 2.51 Å) and 8.0 Dy–Au (3.05 Å) bonds per nm², for the two new faces together.", "The slab's two sides differ, so its energy and stress are their means, and any pair of numbers is in the order of the terminations.", "The slab is bare and stoichiometric. A learned potential (PET-OMat) chose its cut and starting positions, from which r²SCAN relaxed it, with its middle held. A reconstruction may have been missed, and no other thickness was tried.", "The values leave out spin–orbit coupling.", "The remaining notes are on the crystal's structure and ground state.", "Dy is calculated as trivalent, with its 4f electrons held in the core, so their moment and levels are left out. Its PAW file is pslibrary's, regenerated with an added f projector that was set by agreement with VASP.", "The ground state's values with spin–orbit coupling are our DFT code's without it, plus the changes that VASP finds in r²SCAN, since our DFT code can't add it with our PAW files that hold 4f electrons in the core."], "values": {"mean_surface_energy_J_per_m2": 1.59, "work_function_eV": [4.31, 3.7], "mean_tensile_surface_stress_averaged_over_directions_N_per_m": 1.2, "outer_atoms_move_out_from_slab_middle_A": [{"Cu": -0.15}, {"Cu": -0.11}]}, "structure": {"cell": {"a": 7.049}, "sites": [["Dy", "4a", 0, 0, 0], ["Cu", "16e", 0.6241, 0.6241, 0.6241], ["Au", "4c", 0.25, 0.25, 0.25]], "relaxed_in": "r²SCAN", "starting_structure": "a calculated one from the Open Quantum Materials Database", "slab": {"atoms": 48, "thickness_A": 14.1, "surface_cell": {"a": 4.98, "b": 9.97, "gamma": 90.0}}}, "ground_state": {"method": "r²SCAN", "program": "our DFT code", "energy_above_hull_meV_per_atom": 0, "magnetic_order_without_4f_moments": "none"}, "notes_on_the_results": {"notes": ["Another cut of this face gives 1.65 J/m², as the mean of its two sides.", "Another cut of this face gives 1.56 J/m²."]}, "run_times": {"this_property": ["The learned potential PET-OMat, first guess at the structure, which DFT may not use (6 atoms): 11 s on 4 vCPUs (Intel Xeon).", "The learned potential PET-OMat, screening and relaxations of candidate slabs, 3 runs (at most 112 atoms): from 38 s (1 face) to 2.9 min (7 faces) on 16 vCPUs (AMD EPYC), summing to 4.5 min.", "Our DFT code, r²SCAN relaxation in a fixed cell, 7 runs (cell with vacuum): from 18 s (24 atoms, 64 k-points, 4 steps) to 96 s (48 atoms, 32 k-points, 4 steps) on 16 vCPUs (AMD EPYC), summing to 5.8 min.", "Our DFT code, r²SCAN single point, 9 runs: from 24 s (24 atoms, 121 k-points, cell with vacuum) to 90 s (48 atoms, 66 k-points, cell with vacuum) on 16 vCPUs, summing to 8.1 min.", "Our DFT code, r²SCAN single point, 3 runs (6 atoms): from 64 s (1,936 k-points) to 3.4 min (2,288 k-points) on 4 vCPUs (AMD EPYC), summing to 6.4 min.", "Together these used 5.3 vCPU-hours.", "These runs were for 7 cuts of its faces together."]}}